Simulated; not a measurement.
{"formula": "Cs2LiTlBi2", "space_group": "Ibam", "property": "relaxed structure and formation energy", "method": {"name": "r²SCAN+rVV10", "program": "our DFT code"}, "notes": ["A learned potential took the relaxation's first steps, and DFT finished it. No distortion of lower symmetry was looked for, except any that an order of spins or orbitals brings, so the crystal may be unstable against one.", "The hull is built from a list of measured and predicted phases of these elements, in the same method. Most of those were relaxed by a learned potential and then loosely by DFT, which in a few left the potential's cell as it was.", "Without spin–orbit coupling, which lowers free atoms of Tl, Pb, Bi and Po, the cohesive energy is too high.", "The formation energy is relative to bcc Cs, bcc Li, hcp Tl and rhombohedral Bi.", "Our list of phases has no other structure of this formula, so none was compared."], "caution": "Some of these results are doubtful; see the notes after them.", "values": {"formation_energy_eV_per_atom": -0.48, "energy_above_hull_meV_per_atom": 12, "cohesive_energy_eV_per_atom": 2.25, "band_gap_eV": 0.0, "states_at_fermi_level_per_eV_per_atom": 0.06, "unenhanced_sommerfeld_coefficient_mJ_per_K2_per_mol_of_atoms": 0.14, "density_g_per_cm3": 6.37, "volume_Å3_per_atom": 38.87, "magnetic_order": "none", "formation_energy_with_spin_orbit_eV_per_atom": -0.497, "band_gap_with_spin_orbit_eV": 0.0, "states_at_fermi_level_with_spin_orbit_per_eV_per_atom": 0.24, "dimensions_of_bonding": 3, "is_polar": false, "nearest_neighbours_Å": {"Tl–Bi": 3.06, "Li–Bi": 3.07, "Cs–Bi": 3.85}, "neighbours": {"Cs": "5 Bi (2 at 3.85, 2 at 3.90 and 1 at 4.14 Å), 2 Li at 3.94 Å, 2 Tl at 3.95 Å and 4 Cs (2 at 4.58 and 2 at 4.62 Å) [1 more Bi at 4.66 Å]", "Li": "4 Bi at 3.07 Å, 2 Tl at 3.62 Å, 2 Li at 3.67 Å and 4 Cs at 3.94 Å", "Tl": "4 Bi at 3.06 Å, 2 Li at 3.62 Å, 2 Tl at 3.67 Å and 4 Cs at 3.95 Å", "Bi": "2 Tl at 3.06 Å, 2 Li at 3.07 Å and 5 Cs (2 at 3.85, 2 at 3.90 and 1 at 4.14 Å) [1 more Cs at 4.66 Å]"}, "lowest_mixture_of_other_formulas": [{"formula": "CsTlBi", "space_group": "P4/nmm", "share_of_atoms": 0.5, "formation_energy_eV_per_atom": -0.392, "structure_is_from": "Alexandria"}, {"formula": "CsLi2Bi", "space_group": "Pmmn", "share_of_atoms": 0.333, "formation_energy_eV_per_atom": -0.619, "structure_is_from": "OQMD"}, {"formula": "CsBi", "space_group": "P2_1/c", "share_of_atoms": 0.167, "formation_energy_eV_per_atom": -0.541, "structure_is_from": "the Materials Project"}], "energy_above_that_mixture_meV_per_atom": 12}, "structure": {"cell": {"a": 7.237, "b": 17.584, "c": 7.331}, "sites": [["Cs", "8j", 0.251, 0.3299, 0], ["Li", "4a", 0, 0, 0.25], ["Tl", "4b", 0.5, 0, 0.25], ["Bi", "8j", 0.2509, 0.0947, 0]], "relaxed_in": "r²SCAN+rVV10", "before_relaxation": {"source": "a calculated one from the Alexandria database", "space_group": "Ibam", "cell": {"a": 7.327, "b": 18.14, "c": 7.442}, "sites": [["Cs", "8j", 0.2484, 0.3318, 0], ["Li", "4a", 0, 0, 0.25], ["Tl", "4b", 0.5, 0, 0.25], ["Bi", "8j", 0.2476, 0.0939, 0]]}}, "notes_on_the_results": {"notes": ["The values with spin–orbit coupling rest on a further run, with no atom moved. All the others leave it out. In our tests on six compounds, our DFT code and VASP differed by 0.01 eV per atom on average in the coupling's effect on the formation energy. The coupling's change in the states at the Fermi level is only rough, above all near a band's edge, since its tetrahedra aren't corrected for the bands' curvature. The states vary steeply with energy near the Fermi level, so their average can be far from the density at that level itself.", "The states at the Fermi level are averaged over about 0.1 eV. Its bands overlap so little that this average may be what gives it most of them, so they and the Sommerfeld coefficient are only rough.", "No moments survive from a start with parallel spins.", "It has no gap, as the valence and conduction bands overlap, by at least 0.07 eV.", "With spin–orbit coupling any gap is at most 0.05 eV.", "Its bands, in r²SCAN+rVV10, touch or overlap only slightly, and that functional can close a real gap."], "on_the_method": {"known_error": "On compounds with a large volume per atom in our tests, it missed measured formation enthalpies by 0.06 eV per atom and volumes by 1.7% on average. Its competing phases and elements may have used any of our builds. Put on one zero, their energies agreed within 0.13 meV per atom in nine of ten, but about one magnetic run in fifty ended in another state."}}, "run_times": {"relaxation_and_ground_state": ["The learned potential PET-MAD, first guess at the structure, which DFT may not use (12 atoms): 16 s on 4 vCPUs (Intel Xeon).", "Our DFT code, r²SCAN+rVV10 single point, 2 runs (12 atoms): 18 s (75 k-points, light settings) and 24 s (24 k-points, spin-polarised) on 4 vCPUs (Intel Xeon).", "Our DFT code, r²SCAN+rVV10 single point (12 atoms, 75 k-points, spin-polarised, light settings): 13 s on 16 vCPUs (Intel Xeon).", "Our DFT code, r²SCAN+rVV10 relaxation, 2 runs (12 atoms): 13 s (200 k-points, 2 steps) and 24 s (75 k-points, 7 steps) on 16 vCPUs (Intel Xeon).", "Our DFT code, r²SCAN+rVV10 single point with band energies, 2 runs (12 atoms, 120 k-points): 4 s (bands at 15 k-points) and 23 s (bands at 108 k-points) on 16 vCPUs.", "Our DFT code, r²SCAN+rVV10 single point with density of states (12 atoms, 48 k-points, 384-point k-mesh for the density of states): 7 s on 16 vCPUs (AMD EPYC).", "Our DFT code, r²SCAN+rVV10+SOC single point with density of states (12 atoms, 48 k-points, 384-point k-mesh for the density of states): 91 s on 16 vCPUs (AMD EPYC).", "Our DFT code, r²SCAN+rVV10+SOC single point with band energies (12 atoms, 48 k-points, bands at 11 k-points): 30 s on 16 vCPUs (Intel Xeon).", "Together these used 59 vCPU-minutes."]}}